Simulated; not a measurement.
{"series": "Loss of Cl from TiCl3Z as a radical, in the gas", "what_changes": "the ligand Z, which stays", "about": "These values are gathered from the members' own records, and the series may have further members that aren't given here. A pair of members is compared in the methods that have both. The methods disagree on it if two put it in opposite orders, each by more than any stated margin, and it's otherwise too close to tell if one is within that margin. Signs are counted likewise. A percentage is null where the mean size is within the margin. Agreement between methods doesn't show that they're right.", "quantities": [{"quantity": "the reaction's enthalpy at 298 K, in kJ/mol", "methods_and_checks": ["Single points, in Gaussian bases, on PBE0-D3(BJ) structures, with shared vibrational and spin–orbit terms. CCSD(T) is in a triple-zeta basis, with MP2's correction to quadruple zeta. A member may never have been made. The check that follows covers only the members that are marked as within it. On 30 measured transition metals' bond enthalpies (nearly all to F, Cl or methyl, and none of them to Zr or Hf), ωB97M-V is off by a mean of 18 kJ/mol (4.8%), and passes the marks that were set beforehand."], "members": [{"member": "TiCpCl3 (Z = Cp)", "note": "It's within the check.", "ωB97M-V": 330.2, "PBE0-D3(BJ)": 345.1, "r²SCAN-D4": 375.9, "ωB97M(2)": 359.7, "CCSD(T)": 354.3}, {"member": "Ti(MeCp)Cl3 (Z = MeCp, methylcyclopentadienyl)", "note": "It's within the check.", "ωB97M-V": 333.9, "PBE0-D3(BJ)": 348.6, "r²SCAN-D4": 378.7, "ωB97M(2)": 363.6, "CCSD(T)": 357.8}, {"member": "Ti(C5Me5)Cl3 (Z = C5Me5, pentamethylcyclopentadienyl)", "note": "It's within the check.", "ωB97M-V": 352.8, "PBE0-D3(BJ)": 363.5, "r²SCAN-D4": 393.7, "ωB97M(2)": 383.2, "CCSD(T)": 375.1}, {"member": "TiHCl3 (Z = H)", "note": "It's within the check.", "ωB97M-V": 389.7, "PBE0-D3(BJ)": 402.4, "r²SCAN-D4": 435.0, "ωB97M(2)": 409.7, "CCSD(T)": 409.9}, {"member": "TiMeCl3 (Z = Me)", "note": "It's within the check.", "ωB97M-V": 393.4, "PBE0-D3(BJ)": 405.6, "r²SCAN-D4": 437.3, "ωB97M(2)": 413.4, "CCSD(T)": 413.5}, {"member": "TiEtCl3 (Z = Et)", "note": "It's within the check.", "ωB97M-V": 396.5, "PBE0-D3(BJ)": 405.9, "r²SCAN-D4": 434.8, "ωB97M(2)": 416.3, "CCSD(T)": 413.8}, {"member": "Ti(SiH3)Cl3 (Z = SiH3, silyl)", "note": "It's within the check.", "ωB97M-V": 403.3, "PBE0-D3(BJ)": 412.4, "r²SCAN-D4": 443.3, "ωB97M(2)": 425.8, "CCSD(T)": 424.4}, {"member": "TiFCl3 (Z = F)", "note": "It's within the check.", "ωB97M-V": 357.7, "PBE0-D3(BJ)": 373.4, "r²SCAN-D4": 409.8, "ωB97M(2)": 378.5, "CCSD(T)": 374.9}, {"member": "TiCl4 (Z = Cl)", "note": "It's within the check. ωB97M-V is 6% from this reaction's measured enthalpy, which is 376 kJ/mol by the data of Hildenbrand, J. Phys. Chem. A 113, 1472 (2009), abstract; McBride, Zehe and Gordon, NASA/TP-2002-211556, Table B1. Either may be at fault.", "ωB97M-V": 351.7, "PBE0-D3(BJ)": 369.1, "r²SCAN-D4": 404.5, "ωB97M(2)": 377.9, "CCSD(T)": 374.2}, {"member": "TiCl3Br (Z = Br)", "note": "It's within the check.", "ωB97M-V": 350.9, "PBE0-D3(BJ)": 368.9, "r²SCAN-D4": 404.3, "ωB97M(2)": 379.6, "CCSD(T)": 375.1}, {"member": "TiCl3I (Z = I)", "note": "It's within the check. ωB97M-V's reaction energy is 27 kJ/mol below CCSD(T)'s 384 (both electronic), so the main value is unsure.", "ωB97M-V": 350.7, "PBE0-D3(BJ)": 369.7, "r²SCAN-D4": 404.9, "ωB97M(2)": 382.8, "CCSD(T)": 378.0}, {"member": "TiCl3(NH2) (Z = NH2, amido)", "note": "It's within the check.", "ωB97M-V": 368.8, "PBE0-D3(BJ)": 383.3, "r²SCAN-D4": 415.0, "ωB97M(2)": 389.8, "CCSD(T)": 388.4}, {"member": "TiCl3(NMe2) (Z = NMe2, dimethylamido)", "note": "It's within the check.", "ωB97M-V": 383.4, "PBE0-D3(BJ)": 396.1, "r²SCAN-D4": 426.4, "ωB97M(2)": 407.8, "CCSD(T)": 405.9}, {"member": "TiCl3(NEtMe) (Z = NEtMe, ethylmethylamido)", "note": "It's within the check.", "ωB97M-V": 386.7, "PBE0-D3(BJ)": 399.2, "r²SCAN-D4": 429.3, "ωB97M(2)": 411.3, "CCSD(T)": 409.1}, {"member": "TiCl3(NEt2) (Z = NEt2, diethylamido)", "note": "It's within the check.", "ωB97M-V": 388.1, "PBE0-D3(BJ)": 400.5, "r²SCAN-D4": 430.5, "ωB97M(2)": 413.1, "CCSD(T)": 410.5}, {"member": "TiCl3(OH) (Z = OH, hydroxo)", "note": "It's within the check.", "ωB97M-V": 360.8, "PBE0-D3(BJ)": 376.8, "r²SCAN-D4": 411.7, "ωB97M(2)": 381.0, "CCSD(T)": 377.8}, {"member": "TiCl3(OMe) (Z = OMe, methoxo)", "note": "It's within the check.", "ωB97M-V": 368.6, "PBE0-D3(BJ)": 383.9, "r²SCAN-D4": 417.0, "ωB97M(2)": 390.9, "CCSD(T)": 387.9}, {"member": "TiCl3(OEt) (Z = OEt, ethoxo)", "note": "It's within the check.", "ωB97M-V": 370.1, "PBE0-D3(BJ)": 385.3, "r²SCAN-D4": 418.2, "ωB97M(2)": 392.7, "CCSD(T)": 389.6}, {"member": "TiCl3(OiPr) (Z = OiPr, isopropoxo)", "note": "It's within the check.", "ωB97M-V": 371.8, "PBE0-D3(BJ)": 386.8, "r²SCAN-D4": 419.7, "ωB97M(2)": 394.5, "CCSD(T)": 391.2}, {"member": "TiCl3(OtBu) (Z = OtBu, tert-butoxo)", "note": "It's within the check.", "ωB97M-V": 373.0, "PBE0-D3(BJ)": 387.9, "r²SCAN-D4": 420.5, "ωB97M(2)": 395.9, "CCSD(T)": 392.5}, {"member": "TiCl3(OSiH3) (Z = OSiH3, siloxo)", "note": "It's within the check.", "ωB97M-V": 366.3, "PBE0-D3(BJ)": 382.0, "r²SCAN-D4": 415.4, "ωB97M(2)": 388.0, "CCSD(T)": 385.0}, {"member": "TiCl3(acac) (Z = acac, acetylacetonato)", "note": "It's within the check.", "ωB97M-V": 278.7, "PBE0-D3(BJ)": 288.0, "r²SCAN-D4": 314.0, "ωB97M(2)": 304.0, "CCSD(T)": 298.4}, {"member": "TiCl3(Me-amd) (Z = Me-amd, N,N'-dimethylacetamidinato)", "note": "It's within the check.", "ωB97M-V": 306.7, "PBE0-D3(BJ)": 322.4, "r²SCAN-D4": 358.7, "ωB97M(2)": 332.4, "CCSD(T)": 327.4}], "agreement": {"margin": 4.0, "all methods": {"on_each_member's_sign": {"agree": 23, "disagree": 0}, "on_each_pair's_order": {"agree": 212, "disagree": 3, "too_close_to_tell": 38}}, "PBE0-D3(BJ) against ωB97M-V": {"on_each_member's_sign": {"agree": 23, "disagree": 0}, "on_each_pair's_order": {"agree": 225, "disagree": 0, "too_close_to_tell": 28}, "mean_difference": 14.0, "mean_absolute_difference_as_percent_of_the_mean_size": 3.9, "mean_absolute_difference_in_changes_between_members_as_percent_of_their_mean_size": 9.6}, "r²SCAN-D4 against ωB97M-V": {"on_each_member's_sign": {"agree": 23, "disagree": 0}, "on_each_pair's_order": {"agree": 224, "disagree": 0, "too_close_to_tell": 29}, "mean_difference": 46.3, "mean_absolute_difference_as_percent_of_the_mean_size": 12.8, "mean_absolute_difference_in_changes_between_members_as_percent_of_their_mean_size": 18.4}, "ωB97M(2) against ωB97M-V": {"on_each_member's_sign": {"agree": 23, "disagree": 0}, "on_each_pair's_order": {"agree": 216, "disagree": 2, "too_close_to_tell": 35}, "mean_difference": 24.3, "mean_absolute_difference_as_percent_of_the_mean_size": 6.7, "mean_absolute_difference_in_changes_between_members_as_percent_of_their_mean_size": 13.1}, "CCSD(T) against ωB97M-V": {"on_each_member's_sign": {"agree": 23, "disagree": 0}, "on_each_pair's_order": {"agree": 216, "disagree": 0, "too_close_to_tell": 37}, "mean_difference": 20.9, "mean_absolute_difference_as_percent_of_the_mean_size": 5.8, "mean_absolute_difference_in_changes_between_members_as_percent_of_their_mean_size": 9.0}}}, {"quantity": "the length of the bond that breaks, in Å", "methods_and_checks": ["Relaxed in PBE0-D3(BJ), in the DFT code. On 33 measured gas-phase bond lengths, PBE0-D3(BJ) is off by a mean of 0.009 Å (0.5%), and passes the marks that were set beforehand."], "members": [{"member": "TiCpCl3 (Z = Cp)", "PBE0-D3(BJ)": 2.213}, {"member": "Ti(MeCp)Cl3 (Z = MeCp, methylcyclopentadienyl)", "PBE0-D3(BJ)": 2.219}, {"member": "Ti(C5Me5)Cl3 (Z = C5Me5, pentamethylcyclopentadienyl)", "PBE0-D3(BJ)": 2.226}, {"member": "TiHCl3 (Z = H)", "PBE0-D3(BJ)": 2.163}, {"member": "TiMeCl3 (Z = Me)", "PBE0-D3(BJ)": 2.178}, {"member": "TiEtCl3 (Z = Et)", "PBE0-D3(BJ)": 2.183}, {"member": "Ti(SiH3)Cl3 (Z = SiH3, silyl)", "PBE0-D3(BJ)": 2.169}, {"member": "TiFCl3 (Z = F)", "PBE0-D3(BJ)": 2.167}, {"member": "TiCl4 (Z = Cl)", "PBE0-D3(BJ)": 2.163}, {"member": "TiCl3Br (Z = Br)", "PBE0-D3(BJ)": 2.163}, {"member": "TiCl3I (Z = I)", "PBE0-D3(BJ)": 2.163}, {"member": "TiCl3(NH2) (Z = NH2, amido)", "PBE0-D3(BJ)": 2.193}, {"member": "TiCl3(NMe2) (Z = NMe2, dimethylamido)", "PBE0-D3(BJ)": 2.204}, {"member": "TiCl3(NEtMe) (Z = NEtMe, ethylmethylamido)", "PBE0-D3(BJ)": 2.208}, {"member": "TiCl3(NEt2) (Z = NEt2, diethylamido)", "PBE0-D3(BJ)": 2.21}, {"member": "TiCl3(OH) (Z = OH, hydroxo)", "PBE0-D3(BJ)": 2.18}, {"member": "TiCl3(OMe) (Z = OMe, methoxo)", "PBE0-D3(BJ)": 2.189}, {"member": "TiCl3(OEt) (Z = OEt, ethoxo)", "PBE0-D3(BJ)": 2.19}, {"member": "TiCl3(OiPr) (Z = OiPr, isopropoxo)", "PBE0-D3(BJ)": 2.192}, {"member": "TiCl3(OtBu) (Z = OtBu, tert-butoxo)", "PBE0-D3(BJ)": 2.193}, {"member": "TiCl3(OSiH3) (Z = OSiH3, siloxo)", "PBE0-D3(BJ)": 2.181}, {"member": "TiCl3(acac) (Z = acac, acetylacetonato)", "PBE0-D3(BJ)": 2.225}, {"member": "TiCl3(Me-amd) (Z = Me-amd, N,N'-dimethylacetamidinato)", "PBE0-D3(BJ)": 2.236}]}]}